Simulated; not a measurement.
{"formula": "Cs2AgBiBr6", "space_group": "Fm-3m", "property": "an insulator's gap by self-consistent GW, the same whatever the starting functional", "method": {"name": "QSGW, starting from the crystal as relaxed in r²SCAN+rVV10", "program": "VASP 6.6.1; our DFT code", "as_run": ["QSGW, by VASP on top of our DFT code's G₀W₀, on the structure that r²SCAN+rVV10 relaxed in our DFT code, without spin–orbit coupling or phonons. Starting from HSE06, the levels and orbitals are iterated in both G and the screening."], "by_quantity": ["band gap, least direct gap: QSGW"], "in_general": "Quasiparticle self-consistent GW iterates the levels and orbitals until they reproduce themselves, so it doesn't depend on the starting functional. Its screening lacks the attraction between electrons and holes and is too weak, so its gaps were 0.55 eV wider than measured ones on average over 154 crystals (Großmann and colleagues, 2025). Spin–orbit coupling and phonons, which both narrow gaps, are left out. Our DFT code calculates the first step and VASP the further cycles. Our own scripts extrapolate the first step in plane waves and k-points, add the cycles' change, corrected for their coarse mesh, and interpolate onto denser bands."}, "notes": ["QSGW, by VASP on top of our DFT code's G₀W₀, on the structure that r²SCAN+rVV10 relaxed in our DFT code, without spin–orbit coupling or phonons. Starting from HSE06, the levels and orbitals are iterated in both G and the screening.", "Spin–orbit coupling on Bi can narrow the gap by tenths of an eV or more where its p or d states form a band edge, above all a degenerate one."], "structure": {"cell": {"a": 11.236}, "sites": [["Cs", "8c", 0.25, 0.25, 0.25], ["Ag", "4a", 0, 0, 0], ["Bi", "4b", 0.5, 0.5, 0.5], ["Br", "24e", 0.2472, 0, 0]], "relaxed_in": "r²SCAN+rVV10", "starting_structure": "a calculated one from the Materials Project"}, "values": {"band_gap_by_QSGW_in_eV": 3.35, "least_direct_gap_by_QSGW_in_eV": 4.55}, "notes_on_the_results": {"notes": ["Band gap by QSGW: 3.35 eV, indirect, from X to L. The least direct gap is 4.55 eV, at a point near k = (0.79, 0.47, 0.24). Here k is in the reciprocal axes of the conventional cell.", "Between the two edge states HSE06 gives a gap of 2.07 eV, one step of GW from it gives 2.85 and QSGW gives 3.35."], "on_the_method": {"caveats": ["The numerical error is about ±0.22 eV, its largest part from the first step's extrapolations."], "uncertainty_of_the_calculation": {"band gap": "0.22 eV"}}}, "run_times": {"this_calculation": ["Our DFT code, G₀W₀@HSE06 quasiparticle energies with their ground state, 2 runs (10 atoms, 852 bands, 100 eV screening cutoff): 16 min (2×2×2 k-mesh) and 46 min (16 k-points) on 4 vCPUs.", "Our DFT code, G₀W₀@r²SCAN quasiparticle energies with their ground state, 3 runs (10 atoms, 1 k-point): from 66 s (852 bands, 100 eV screening cutoff) to 9.1 min (1,788 bands, 165 eV screening cutoff) on 4 vCPUs (Intel Xeon), summing to 12 min.", "Our DFT code, G₀W₀@r²SCAN quasiparticle energies with their ground state (10 atoms, 1 k-point, 3,457 bands, 260 eV screening cutoff): 8.7 min on 16 vCPUs (Intel Xeon).", "Our DFT code, r²SCAN+rVV10 single point with band energies (10 atoms, 3×3×3 k-mesh, bands at 1 k-point): 25 s on 4 vCPUs (Intel Xeon)."]}}